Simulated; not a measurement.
{"formula": "BaCaPt4", "space_group": "F-43m", "property": "plasma frequency and Fermi velocity", "method": {"name": "r²SCAN", "program": "The DFT code and BoltzTraP2 26.3.1", "known_error": "In our tests on 28 metals, its plasma frequencies missed the measured ones by 13% in the median and were mostly too high, most of all in the magnets Fe and FeSn, at 1.7 and 2.6 times the measured."}, "notes": ["BoltzTraP2 interpolated the bands from 72 irreducible k-points. The sums over the Fermi surface are at 300 K, without spin–orbit coupling. The plasma frequency is Drude's, unscreened. All electrons are taken to have one mean free path λ, which isn't calculated. Correlations that make electrons heavier are left out."], "values": {"plasma_frequency_eV": 4.16, "rms_fermi_velocity_1e5_m_per_s": 4.12, "resistivity_times_mean_free_path_1e-16_ohm_m2": 13.3}, "structure": {"cell": {"a": 7.832}, "sites": [["Ba", "4a", 0, 0, 0], ["Ca", "4c", 0.25, 0.25, 0.25], ["Pt", "16e", 0.6245, 0.6245, 0.6245]], "relaxed_in": "r²SCAN", "starting_structure": "a calculated one from the Alexandria database"}, "ground_state": {"method": "r²SCAN", "program": "dft", "energy_above_hull_meV_per_atom": 50, "magnetic_order": "none"}, "notes_on_the_results": {"notes": ["On their own k-mesh, these sums have 0.78 states per eV and atom at the Fermi level."]}, "run_times": {"this_property": ["r²SCAN single point with band energies, 2 runs (6 atoms, 7×7×7 k-mesh): 8 s (bands at 35 k-points) and 11 s (bands at 72 k-points) on 4 vCPUs (AMD EPYC).", "r²SCAN single point with band energies (6 atoms, 7×7×7 k-mesh, bands at 320 k-points): 17 s on 16 vCPUs (AMD EPYC).", "BoltzTraP2, band interpolation and Boltzmann transport, 2 runs (6 atoms, 6 bands): 6 s (72 irreducible k-points) and 7 s (35 irreducible k-points) on 4 vCPUs (Intel Xeon).", "Together these used 6.7 vCPU-minutes."]}}